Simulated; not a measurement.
{"formula": "C11H6ClMnO4S", "space_group": "P-1", "property": "band gap under pressure", "method": {"name": "r²SCAN+rVV10, from cells of slightly less and more volume with the shape and atoms relaxed, at 0 K", "program": "dft", "known_error": "In our tests of r²SCAN on nine mostly stiff crystals without moments, the gap's dE/d ln V was on average 1.0 eV from the measured one and its dE/dP 7 meV per GPa, though a soft crystal's error per GPa can be many times that."}, "notes": ["Its molecules, chains or layers are only weakly bound to one another, so the modulus, and any slope per GPa, is rough.", "The remaining notes are on the crystal's structure and ground state.", "In a crystal of molecules, the gap in r²SCAN+rVV10 was typically 35 to 45% narrower than by G₀W₀ in our tests."], "caution": "Some of these results are doubtful; see the notes after them.", "values": {"gap_slope_with_pressure_meV_per_GPa": -10.6, "gap_slope_with_log_volume_eV": 0.11, "least_direct_gap_slope_with_log_volume_eV": 0.11, "hydrostatic_bulk_modulus_GPa": 10.1}, "structure": {"cell": {"a": 6.853, "b": 9.144, "c": 10.106, "alpha": 99.23, "beta": 107.77, "gamma": 92.97}, "sites": [["Mn", "2i", 0.1831, 0.1653, 0.0597], ["H", "2i", 0.1263, 0.9289, 0.297], ["H", "2i", 0.1305, 0.0717, 0.7009], ["H", "2i", 0.1447, 0.5954, 0.4238], ["H", "2i", 0.2441, 0.8091, 0.6236], ["H", "2i", 0.3854, 0.0985, 0.4751], ["H", "2i", 0.4858, 0.3132, 0.6744], ["C", "2i", 0.0003, 0.9976, 0.2932], ["C", "2i", 0.0074, 0.7331, 0.0522], ["C", "2i", 0.0299, 0.6628, 0.447], ["C", "2i", 0.0633, 0.1293, 0.4115], ["C", "2i", 0.0842, 0.7829, 0.5585], ["C", "2i", 0.1759, 0.3704, 0.6357], ["C", "2i", 0.2478, 0.3206, 0.205], ["C", "2i", 0.2686, 0.1659, 0.4958], ["C", "2i", 0.3267, 0.2861, 0.6082], ["C", "2i", 0.3577, 0.0569, 0.17], ["C", "2i", 0.3789, 0.2304, 0.9925], ["O", "2i", 0.1202, 0.6674, 0.1216], ["O", "2i", 0.2962, 0.42, 0.2974], ["O", "2i", 0.4657, 0.9911, 0.2432], ["O", "2i", 0.5046, 0.2699, 0.9491], ["S", "2i", 0.0945, 0.9451, 0.8796], ["Cl", "2i", 0.2442, 0.5192, 0.777]], "relaxed_in": "r²SCAN+rVV10", "starting_structure": "a measured one from the Crystallography Open Database"}, "ground_state": {"method": "r²SCAN+rVV10", "program": "dft", "energy_above_hull_meV_per_atom": 314, "band_gap_eV": 2.78, "magnetic_order": "none"}, "notes_on_the_results": {"notes": ["With 2% less and more volume (steps of 0.02 in ln V), and the shape and atoms relaxed, the pressure changes by +0.22 and −0.18 GPa, which is a bulk modulus of 10.1 GPa. Each 1% of volume changes a by 0.55%, b by 0.39% and c by 0.09%, and the angles too.", "The r²SCAN+rVV10 gap changes by −2 meV when squeezed and by +2 meV when stretched, so dE/d ln V is 0.11 eV and dE/dP is −10.6 meV per GPa.", "The gap stays direct, so the least direct gap has nearly the same slope.", "A slope of under 1 eV in the volume is within the method's error, so even its sign is unsure."]}, "run_times": {"this_property": ["r²SCAN+rVV10 relaxation in a fixed cell, 11 runs (48 atoms, 80 k-points): from 27 s (4 steps) to 8.5 min (8 steps) on 16 vCPUs, summing to 27 min.", "r²SCAN+rVV10 single point with band energies, 3 runs (48 atoms, 16 k-points, bands at 81 k-points): 12 to 13 s each on 16 vCPUs (AMD EPYC), summing to 38 s.", "Together these used 7.3 vCPU-hours."]}}